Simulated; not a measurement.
{"formula": "PrAg2In", "space_group": "Fm-3m", "property": "Bader charges", "method": {"name": "r²SCAN, with Bader's analysis of the density", "program": "our DFT code", "known_error": "In our tests on ten compounds of lanthanides with 4f in the core, our DFT code's charge on the lanthanide was 0.03 to 0.08 e higher than VASP's, and no other element's differed by more."}, "notes": ["A Bader charge is not an oxidation state: in a salt it's usually smaller, and in an alloy it also counts how the atoms share the space.", "Our own script averages the atoms' charges, and gives any maximum of the density on a bond between two like atoms of a non-metal or metalloid to those atoms.", "Electrons between the atoms, as in an electride, count as an atom's unless the density has a maximum there.", "The remaining notes are on the crystal's structure and ground state.", "Pr is calculated as trivalent, with its 4f electrons held in the core, so their moment and levels are left out. Its PAW file is pslibrary's, regenerated with an added f projector that was set by agreement with VASP."], "values": {"mean_charges_e": {"Pr": 1.46, "Ag": -0.66, "In": -0.14}, "mean_basin_volumes_Å3": {"Pr": 20.4, "Ag": 23.0, "In": 24.0}}, "structure": {"cell": {"a": 7.126}, "sites": [["Pr", "4a", 0, 0, 0], ["Ag", "8c", 0.25, 0.25, 0.25], ["In", "4b", 0.5, 0.5, 0.5]], "relaxed_in": "r²SCAN", "starting_structure": "a measured one from the Crystallography Open Database"}, "ground_state": {"method": "r²SCAN", "program": "our DFT code", "energy_above_hull_meV_per_atom": 0, "magnetic_order_without_4f_moments": "none"}, "run_times": {"this_property": ["Our DFT code, r²SCAN single point with Bader charges (4 atoms, 13×13×13 k-mesh): 10 s on 4 vCPUs (AMD EPYC)."]}}